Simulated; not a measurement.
{"formula": "Sr2Pd3O8", "space_group": "R-3m", "property": "band gap", "method": {"name": "HSE06, without phonons or spin–orbit coupling, but for the values that name the coupling", "program": "dft", "known_error": "We have no test on such crystals, and in our tests on nine compounds of Pd, Pt or Ir without moments, none an oxide, fluoride or chloride, HSE06 missed the measured gap by 0.3 eV on average, either way."}, "notes": ["HSE06's band edges were sought on its k-mesh, at points where the ground state's bands lie at or near their edges, and where its own levels pointed to a narrower gap. So a place that symmetry doesn't fix is usually taken from those bands, and is only rough.", "Coordinates of k are in the reciprocal axes of the conventional cell."], "caution": "The crystal's structure or ground state is in some doubt; see the notes after the results.", "structure": {"cell": {"a": 6.221, "c": 16.266}, "sites": [["Sr", "6c", 0, 0, 0.3543], ["Pd", "9d", 0.5, 0, 0.5], ["O", "6c", 0, 0, 0.1065], ["O", "18h", 0.1481, 0.8519, 0.2323]], "relaxed_in": "r²SCAN", "starting_structure": "a calculated one, made by putting other elements into a structure from the Materials Project or the Crystallography Open Database and relaxing it with the learned potential PET-OMat"}, "values": {"band_gap_eV": 2.34, "gap_type": "indirect", "valence_top_at": "Γ", "conduction_bottom_at": "near k = (0, 0.37, 0.07)", "least_direct_gap_eV": 2.46, "least_direct_gap_at": "near k = (0, 0.3, 0.04)", "band_gap_with_spin_orbit_eV": 2.35}, "ground_state": {"method": "r²SCAN", "program": "dft", "energy_above_hull_meV_per_atom": 20, "band_gap_eV": 0.81, "magnetic_order": "none"}, "notes_on_the_results": {"notes": ["The gap with spin–orbit coupling is HSE06's, plus the 0.01 eV that the coupling adds to the gap in r²SCAN on this structure.", "The remaining notes are on the crystal's structure and ground state.", "The crystal lies 20 meV per atom above another structure of this formula, one from Alexandria in space group C2/m."]}, "run_times": {"this_property": ["HSE06 single point with band energies (13 atoms, 108 k-points, bands at 5 k-points): 34 s on 16 vCPUs (AMD EPYC).", "r²SCAN+SOC single point with band energies (13 atoms, 108 k-points, with a search for the band edges over many further k-points): 10 s on 16 vCPUs (AMD EPYC).", "Together these used 12 vCPU-minutes.", "Of these, the runs added for a study of the band edges with spin–orbit coupling (methods run: r²SCAN+SOC) used 2.7 vCPU-minutes.", "A calculation may also rest on runs that weren't added for it."]}}